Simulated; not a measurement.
{"formula": "Zr3Se", "space_group": "Pnma", "property": "Bader charges", "method": {"name": "r²SCAN, with Bader's analysis of the density", "program": "our DFT code", "known_error": "In our tests on over 100 crystals, our DFT code's and VASP's mean charges of an element differed by 0.01 e in the median, and by about 0.3 e at most, in perchlorates, where our DFT code's match a calculation with all the electrons."}, "notes": ["Sites are numbered by element in the order of the structure's list, and are given only where an element's atoms differ by 0.05 e or more.", "A Bader charge is not an oxidation state: in a salt it's usually smaller, and in an alloy it also counts how the atoms share the space.", "Our own script averages the atoms' charges, and gives any maximum of the density on a bond between two like atoms of a non-metal or metalloid to those atoms.", "Electrons between the atoms, as in an electride, count as an atom's unless the density has a maximum there."], "values": {"mean_charges_e": {"Zr": 0.56, "Se": -1.68}, "charges_of_unlike_sites_e": {"Zr1": 0.67, "Zr2": 0.5}, "mean_basin_volumes_Å3": {"Zr": 19.9, "Se": 23.3}}, "structure": {"cell": {"a": 6.708, "b": 8.734, "c": 5.679}, "sites": [["Zr", "4c", 0.0233, 0.25, 0.1267], ["Zr", "8d", 0.1995, 0.0402, 0.6282], ["Se", "4c", 0.3956, 0.25, 0.9047]], "relaxed_in": "r²SCAN", "starting_structure": "a calculated one from the Alexandria database"}, "ground_state": {"method": "r²SCAN", "program": "our DFT code", "energy_above_hull_meV_per_atom": 9, "magnetic_order": "none"}, "run_times": {"this_property": ["Our DFT code, r²SCAN single point with Bader charges (16 atoms, 280 k-points): 25 s on 16 vCPUs (AMD EPYC)."]}}